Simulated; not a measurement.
{"material": "amorphous Y₂O₃", "defect": "interstitial Cu", "method": "These results are calculated by density functional theory, in the hybrid HSE06 unless a key names another functional. The film is modelled by 6 periodic cells, with no surface, which were chosen from 12 for a low energy and a wide gap. First the learned potential PET-MAD-S 1.6 quenched them from the melt at about 600 K/ps, with springs to keep hot anions from pairing. r²SCAN then aged each by keeping whichever of over 100 local disturbances lowered it, and r²SCAN+rVV10 relaxed it to zero stress. Plain r²SCAN then relaxed its atoms once more. Each site is a random hollow of a cell. The film only relaxes about the defect, and isn't melted or annealed with it, so an impurity that was there during growth may be bonded otherwise. The search can move the defect by a bond or more, and to another place at each charge. Our plane-wave PAW DFT code relaxed each charge at fixed volume and spin, first in r²SCAN (500 eV) from distorted starts and from the neighbouring charges' structures, and then in HSE06 (450 eV) from the best of those, at the k-point (¼, ¼, ¼), with Γ too for the band edges. Spin–orbit coupling and zero-point motion are left out. Charged cells have Kumagai and Oba's correction, and vertical levels that of Gake et al., both in our own code, with the film's dielectric constants from perturbation theory in r²SCAN, at Γ in one to three of its cells.", "known_error": "In our tests, mostly on vacancies, H and main-group guests in oxides and nitrides, a site's thermodynamic level in HSE06 moved by 0.05 eV in VASP at the same structures (root mean square), by 0.2 in a cell four times as large, and by 0.2 with 60% more starts, which moved a mean of six sites by 0.1. Most hardly moved, and a few by 1 eV or more. Those starts moved HSE06's vertical levels by 0.4 eV, and formation energies in both HSE06 and r²SCAN by 0.2, apart from two sites in Si₃N₄. Where we compared them, HSE06's gaps of such cells lay from about 1.5 eV under measured ones (SiO₂ and AlN) to about 1 over (Nb₂O₅), so whether a level near an edge is in a real film's gap isn't settled.", "check_against_measurements": "In HSE06, eleven vertical levels in amorphous oxides were 0.9 eV from measured absorption, photoemission and detrapping energies (root mean square), which misses our bar of 0.6, though an absorption also has the attraction that these leave out. The error in a change was 1.2 eV, against 2.1 for predicting none. HSE06's thermodynamic levels in two silicate glasses failed against redox potentials in melts: under 80% of pairs were in order, and changes were worse than predicting none. A melt compensates each charge and these cells don't, and the errors follow the defect's charge, by about 1 eV for each unit.", "definitions": "A level is the Fermi level at which two relaxed charges are equal in energy, whatever barrier lies between them. A vertical level keeps the atoms of its first charge, and has no attraction between electron and hole. Each method's edges are its own highest filled and lowest empty levels of the same cell with nothing added. They can be tail states, and they and the film's own traps can lie on the miscoordinated atoms that a fast quench leaves. U is the level at which a charge gains an electron less that at which it loses one. It is given only at sites where every carrier is on or beside the defect, and the spin on the Cu changes in both steps with no bond between anions made or broken, so its mean needn't be the difference of the mean levels. A carrier counts as spread if under about half of it lies in a sphere of 15 atoms' volume. So small a cell can't hold a shallow, hydrogen-like state. A state with no unpaired electron is spin-restricted. Each method has its own state of each charge, which is the lowest that it found, except that one with a spread carrier has to be 0.7 eV lower to count, and one with a carrier trapped elsewhere 0.5 eV. Charges that weren't tried can be lower, as the film itself can trap further carriers. A bond is any contact within 0.45 Å of the covalent radii's sum that no third atom bridges at over 80°. Formation energies have the Fermi level at the method's own valence edge, and exchange atoms with fcc Cu. They leave out what the glass itself gained, where undoing the defect shows a gain. If the Cu held all the change, its formal valence would be the charge. An atom's spin or share is that in its Voronoi cell.", "charges_tried": ["+3", "+2", "+1", "0", "−1"], "site": "3 of 6", "place_angstrom": [7.31, 8.31, 7.56], "the_host_cells_atoms_by_number_of_bonds_in_r2scan": {"O": {"3": 8, "4": 50, "5": 5}, "Y": {"5": 8, "6": 29, "7": 5}}, "structure_before_relaxing_made_from_the_r2scan_host": {"lattice_angstrom": [[11.461, 0.265, 0.094], [0.265, 11.883, 0.125], [0.094, 0.125, 11.383]], "positions_angstrom": {"O1": [6.71, 1.31, 3.44], "O2": [4.58, 6.41, 10.09], "O3": [4.72, 5.18, 1.33], "O4": [3.62, 2.58, 8.12], "O5": [1.41, 2.02, 0.9], "O6": [9.84, 6.15, 3.15], "O7": [6.94, 0.76, 10.71], "O8": [3.59, 11.79, 5.67], "O9": [6.37, 10.37, 5.08], "O10": [2.15, 11.18, 8.25], "O11": [0.48, 10.54, 5.51], "O12": [2.15, 4.86, 11.24], "O13": [4.15, 1.92, 2.2], "O14": [1.6, 4.61, 2.91], "O15": [4.21, 11.12, 2.87], "O16": [2.88, 2.6, 5.21], "O17": [5.67, 2.54, 5.7], "O18": [8.7, 9.06, 3.64], "O19": [7.42, 6.36, 9.62], "O20": [11.04, 9.71, 8.73], "O21": [11.28, 8.02, 6.42], "O22": [7.31, 3.06, 0.83], "O23": [10.63, 5.05, 0.71], "O24": [3.86, 7.91, 2.62], "O25": [1.41, 9.98, 10.68], "O26": [9.98, 2.4, 0.68], "O27": [8.78, 3.75, 6.61], "O28": [8.49, 0.6, 5.7], "O29": [8.32, 6.71, 6.5], "O30": [1.1, 4.23, 8.65], "O31": [-0.27, 1.74, 9.38], "O32": [0.36, 8.18, 3.08], "O33": [2.91, 9.12, 5.62], "O34": [4.68, 5.31, 4.42], "O35": [1.42, 7.47, 0.61], "O36": [7.16, 11.08, 1.8], "O37": [1.02, 0.93, 3.74], "O38": [6.87, 3.22, 9.31], "O39": [7.2, 8.75, 0.53], "O40": [5.21, 5.1, 7.82], "O41": [10.17, 2.69, 3.69], "O42": [10.24, 11.42, 3.48], "O43": [10.7, 6.84, 9.01], "O44": [4.76, 9.11, 8.6], "O45": [5.89, 11.78, 7.91], "O46": [9.0, 0.25, 9.08], "O47": [8.81, 9.64, 6.3], "O48": [10.35, 11.24, 0.39], "O49": [10.15, 7.96, 0.41], "O50": [6.57, 7.58, 3.22], "O51": [7.8, 4.4, 3.88], "O52": [0.31, 1.78, 6.39], "O53": [4.58, 9.03, 11.45], "O54": [4.51, 3.21, 10.85], "O55": [9.44, 4.22, 9.52], "O56": [1.48, 11.01, 1.97], "O57": [2.05, 7.65, 8.48], "O58": [11.37, 4.82, 5.98], "O59": [4.24, 12.1, 10.81], "O60": [2.87, 5.96, 6.44], "O61": [7.75, 5.72, 1.06], "O62": [5.25, 7.91, 6.1], "O63": [7.92, 9.5, 9.15], "Y64": [11.04, 1.03, 2.0], "Y65": [9.46, 8.31, 7.87], "Y66": [5.46, 9.4, 2.04], "Y67": [8.03, 11.24, 3.84], "Y68": [7.23, 8.31, 5.23], "Y69": [8.01, 11.31, 7.62], "Y70": [7.66, 2.53, 5.04], "Y71": [4.81, 10.2, 6.58], "Y72": [10.77, 3.45, 7.81], "Y73": [10.59, 9.27, 4.7], "Y74": [9.08, 3.98, 2.0], "Y75": [9.42, 5.37, 5.15], "Y76": [1.3, 9.39, 7.14], "Y77": [3.5, 6.97, 0.63], "Y78": [10.61, 0.78, 5.13], "Y79": [6.14, 5.49, 2.93], "Y80": [0.55, 7.94, 10.06], "Y81": [7.42, 4.87, 7.98], "Y82": [0.34, 3.37, 10.84], "Y83": [11.73, 9.68, 1.36], "Y84": [3.05, 3.69, 1.46], "Y85": [4.22, 4.07, 6.13], "Y86": [2.85, 0.4, 1.17], "Y87": [11.43, 11.69, 9.73], "Y88": [4.18, 7.09, 7.9], "Y89": [8.35, 10.78, 11.15], "Y90": [3.31, 4.37, 9.44], "Y91": [0.86, 6.01, 7.26], "Y92": [8.53, 7.68, 1.98], "Y93": [6.23, 4.71, 11.03], "Y94": [2.33, 1.22, 7.0], "Y95": [0.31, 6.13, 2.0], "Y96": [6.3, 8.26, 10.08], "Y97": [3.45, 10.3, 9.93], "Y98": [6.14, 1.29, 1.32], "Y99": [5.28, 1.55, 9.31], "Y100": [0.92, 3.1, 4.39], "Y101": [3.65, 7.23, 4.65], "Y102": [4.55, 1.22, 4.29], "Y103": [9.39, 6.13, 10.63], "Y104": [8.68, 2.21, 10.31], "Y105": [2.3, 10.75, 4.1], "Cu106": [7.31, 8.31, 7.56]}}, "gap_in_hse06_ev": 5.29, "gap_in_r2scan_ev": 4.3, "levels": [{"charges": "+3/+2", "above_valence_edge_in_hse06_ev": 0.76, "below_conduction_edge_in_hse06_ev": 4.54, "above_valence_edge_in_r2scan_ev": 0.37}, {"charges": "+2/+1", "above_valence_edge_in_hse06_ev": 2.04, "below_conduction_edge_in_hse06_ev": 3.26, "above_valence_edge_in_r2scan_ev": 1.41}, {"charges": "+1/0", "above_valence_edge_in_hse06_ev": 4.47, "below_conduction_edge_in_hse06_ev": 0.82, "above_valence_edge_in_r2scan_ev": 3.63}, {"charges": "0/−1", "above_valence_edge_in_hse06_ev": 4.07, "below_conduction_edge_in_hse06_ev": 1.22, "above_valence_edge_in_r2scan_ev": 3.19}, {"charges": "+1/−1", "above_valence_edge_in_hse06_ev": 4.27, "below_conduction_edge_in_hse06_ev": 1.02, "above_valence_edge_in_r2scan_ev": 3.41}], "vertical_levels": [{"from_charge": "+3", "to_charge": "+2", "above_valence_edge_in_hse06_ev": 2.05, "below_conduction_edge_in_hse06_ev": 3.25}, {"from_charge": "+2", "to_charge": "+3", "above_valence_edge_in_hse06_ev": -0.59, "below_conduction_edge_in_hse06_ev": 5.88, "notes_on_hse06": ["Here it lies within the valence band."]}, {"from_charge": "+2", "to_charge": "+1", "above_valence_edge_in_hse06_ev": 3.69, "below_conduction_edge_in_hse06_ev": 1.6}, {"from_charge": "+1", "to_charge": "+2", "above_valence_edge_in_hse06_ev": 0.55, "below_conduction_edge_in_hse06_ev": 4.75}, {"from_charge": "0", "to_charge": "+1", "above_valence_edge_in_hse06_ev": 2.89, "below_conduction_edge_in_hse06_ev": 2.4}, {"from_charge": "0", "to_charge": "−1", "above_valence_edge_in_hse06_ev": 5.22, "below_conduction_edge_in_hse06_ev": 0.07}, {"from_charge": "−1", "to_charge": "0", "above_valence_edge_in_hse06_ev": 2.76, "below_conduction_edge_in_hse06_ev": 2.53}], "u_by_charge_in_hse06_ev": {"+2": 1.28, "+1": 2.44, "0": -0.4}, "states_in_hse06": [{"charge": "+3", "unpaired_electrons": 0, "carriers": "on or beside the defect", "lowest_of_the_charges_tried_at_fermi_levels": "below 0.76 eV", "formation_energy_in_r2scan_ev": -2.47, "correction_included_in_hse06_ev": 1.05, "bonds_of_the_added_Cu": "O at 1.84, O at 1.86, O at 1.89, O at 1.91, O at 2.24 Å", "other_minima": [{"uncorrected_energy_over_this_in_hse06_ev": 0.07, "unpaired_electrons": 2}, {"uncorrected_energy_over_this_in_hse06_ev": 0.12, "unpaired_electrons": 2, "carriers": "some trapped elsewhere in the film"}, {"uncorrected_energy_over_this_in_hse06_ev": 0.12, "unpaired_electrons": 0}], "unpaired_electrons_tried_in_either_method": [0, 2], "starts": {"HSE06": 5, "r²SCAN": 22}, "largest_force_ev_per_angstrom": 0.006, "relaxed_positions_of_atoms_that_moved_over_0.15_angstrom": {"O1": [6.8, 1.49, 3.35], "O2": [4.36, 6.13, 9.91], "O6": [10.13, 6.83, 3.49], "O8": [3.56, 11.58, 5.58], "O9": [6.53, 10.67, 5.25], "O11": [0.64, 10.43, 5.37], "O12": [2.02, 4.88, 11.42], "O14": [1.83, 4.98, 3.16], "O15": [4.21, 10.91, 2.79], "O18": [8.92, 9.32, 3.54], "O19": [7.34, 6.33, 9.8], "O22": [7.21, 3.06, 0.69], "O23": [10.51, 5.05, 0.86], "O24": [4.07, 7.5, 2.59], "O28": [8.58, 0.78, 5.68], "O29": [8.06, 6.76, 6.38], "O30": [0.96, 4.22, 8.83], "O32": [1.11, 8.36, 3.31], "O33": [3.03, 8.7, 5.7], "O34": [4.81, 5.75, 4.78], "O37": [0.34, 1.64, 3.61], "O39": [7.3, 8.78, 0.38], "O40": [5.49, 5.27, 7.48], "O41": [9.39, 3.62, 3.89], "O42": [10.25, 11.7, 3.43], "O43": [10.59, 6.96, 9.11], "O47": [9.04, 9.77, 6.25], "O49": [10.3, 7.91, 0.56], "O50": [6.69, 7.98, 3.16], "O51": [7.22, 5.07, 4.54], "O53": [4.61, 8.87, 11.36], "O54": [4.38, 3.14, 10.9], "O56": [1.48, 11.08, 2.17], "O58": [11.32, 4.84, 6.13], "O60": [2.72, 5.69, 6.47], "O61": [7.69, 5.81, 1.33], "O62": [5.69, 7.91, 6.28], "Y65": [9.53, 8.48, 7.89], "Y66": [5.54, 9.41, 1.86], "Y67": [8.15, 11.46, 3.74], "Y68": [7.43, 8.7, 5.13], "Y69": [7.98, 11.43, 7.49], "Y70": [7.69, 2.7, 5.08], "Y73": [10.76, 9.02, 4.64], "Y74": [8.85, 3.94, 1.86], "Y77": [3.47, 6.85, 0.5], "Y78": [10.73, 0.68, 5.15], "Y79": [5.88, 6.01, 2.86], "Y81": [7.53, 4.86, 8.11], "Y85": [4.29, 3.94, 6.24], "Y88": [4.11, 7.04, 7.7], "Y90": [3.1, 4.3, 9.55], "Y91": [0.78, 5.98, 7.43], "Y92": [8.59, 7.84, 2.0], "Y93": [6.08, 4.65, 11.01], "Y94": [2.42, 1.11, 6.95], "Y100": [1.04, 3.31, 4.63], "Y101": [2.88, 6.86, 4.34], "Y102": [4.65, 1.09, 4.31], "Y105": [2.48, 10.22, 4.03], "Cu106": [6.36, 6.25, 5.67]}}, {"charge": "+2", "unpaired_electrons": 1, "carriers": "on or beside the defect", "lowest_of_the_charges_tried_at_fermi_levels": "above 0.76 eV and below 2.04 eV", "formation_energy_in_r2scan_ev": -2.1, "correction_included_in_hse06_ev": 0.61, "bonds_of_the_added_Cu": "O at 1.93, O at 1.96, O at 2.02, O at 2.04 Å", "atoms_with_most_spin": [{"atom": "Cu106", "spin": 0.67}], "other_minima": [{"uncorrected_energy_over_this_in_hse06_ev": 0.06, "unpaired_electrons": 1}], "unpaired_electrons_tried_in_either_method": [1], "starts": {"HSE06": 2, "r²SCAN": 18}, "largest_force_ev_per_angstrom": 0.013, "relaxed_positions_of_atoms_that_moved_over_0.15_angstrom": {"O1": [6.77, 1.5, 3.39], "O2": [4.42, 6.02, 9.89], "O6": [10.14, 6.8, 3.51], "O9": [6.44, 10.58, 5.25], "O10": [2.36, 11.06, 8.11], "O11": [0.38, 10.42, 5.48], "O12": [2.06, 4.88, 11.42], "O15": [4.05, 10.87, 2.74], "O18": [8.82, 9.3, 3.6], "O19": [7.39, 6.36, 9.77], "O23": [10.52, 5.07, 0.92], "O24": [4.15, 7.45, 2.55], "O29": [8.14, 6.64, 6.37], "O30": [1.02, 4.21, 8.82], "O31": [-0.37, 1.73, 9.51], "O32": [0.87, 8.63, 3.21], "O34": [4.92, 5.38, 4.59], "O37": [0.76, 1.04, 3.76], "O40": [5.67, 5.34, 7.31], "O41": [9.99, 3.38, 3.91], "O42": [10.08, 11.87, 3.44], "O49": [10.26, 7.93, 0.52], "O50": [6.68, 7.87, 3.18], "O51": [7.59, 4.83, 4.09], "O53": [4.6, 8.83, 11.36], "O54": [4.45, 3.06, 10.91], "O56": [1.41, 11.13, 1.91], "O58": [11.45, 4.79, 6.14], "O61": [7.76, 5.82, 1.24], "O62": [5.26, 7.95, 5.95], "Y67": [8.03, 11.4, 3.8], "Y68": [7.28, 8.53, 5.19], "Y73": [10.67, 8.94, 4.67], "Y74": [8.9, 3.97, 2.02], "Y75": [9.58, 5.35, 5.12], "Y77": [3.48, 6.82, 0.51], "Y79": [5.98, 5.87, 2.76], "Y81": [7.66, 4.86, 8.12], "Y82": [0.2, 3.39, 10.95], "Y84": [2.98, 3.61, 1.58], "Y90": [3.12, 4.22, 9.62], "Y92": [8.59, 7.84, 2.04], "Y103": [9.37, 6.19, 10.77], "Y105": [2.16, 10.6, 4.0], "Cu106": [6.53, 5.71, 5.59]}}, {"charge": "+1", "unpaired_electrons": 0, "carriers": "on or beside the defect", "lowest_of_the_charges_tried_at_fermi_levels": "above 2.04 eV and below 4.27 eV", "formation_energy_in_r2scan_ev": -0.69, "correction_included_in_hse06_ev": 0.24, "bonds_of_the_added_Cu": "O at 2.01, O at 2.04, O at 2.09, O at 2.19 Å", "other_minima": [{"uncorrected_energy_over_this_in_hse06_ev": 0.09, "unpaired_electrons": 0}], "unpaired_electrons_tried_in_either_method": [0, 2], "starts": {"HSE06": 2, "r²SCAN": 19}, "largest_force_ev_per_angstrom": 0.023, "relaxed_positions_of_atoms_that_moved_over_0.15_angstrom": {"O2": [4.48, 6.25, 10.03], "O9": [6.41, 10.5, 5.16], "O24": [3.95, 7.76, 2.61], "O29": [8.17, 6.71, 6.41], "O34": [4.92, 5.41, 4.61], "O40": [5.42, 5.22, 7.63], "Y68": [7.27, 8.48, 5.16], "Y81": [7.55, 4.79, 8.1], "Cu106": [6.31, 6.04, 5.93]}}, {"charge": "0", "unpaired_electrons": 1, "carriers": "on or beside the defect", "formation_energy_in_r2scan_ev": 2.94, "bonds_of_the_added_Cu": "O at 2.06, O at 2.13, O at 2.13, Y at 2.79 Å", "atoms_with_most_spin": [{"atom": "Cu106", "spin": 0.36}, {"atom": "O29", "spin": 0.11, "from_the_added_atom_angstrom": 2.7, "bonds": "Y at 2.19, Y at 2.25, Y at 2.38, Y at 2.69 Å"}], "unpaired_electrons_tried_in_either_method": [1], "starts": {"HSE06": 1, "r²SCAN": 18}, "largest_force_ev_per_angstrom": 0.027, "relaxed_positions_of_atoms_that_moved_over_0.15_angstrom": {"O2": [4.48, 6.3, 10.04], "O29": [8.54, 6.84, 6.57], "O40": [5.34, 5.2, 7.64], "O51": [7.79, 4.27, 3.76], "Cu106": [6.09, 5.93, 5.86]}}, {"charge": "−1", "unpaired_electrons": 0, "carriers": "on or beside the defect", "lowest_of_the_charges_tried_at_fermi_levels": "above 4.27 eV", "formation_energy_in_r2scan_ev": 6.13, "correction_included_in_hse06_ev": -0.07, "bonds_of_the_added_Cu": "O at 2.12, Y at 2.73, Y at 2.75, Y at 2.78, Y at 2.90, Y at 3.22 Å", "other_minima": [{"uncorrected_energy_over_this_in_hse06_ev": 0.12, "unpaired_electrons": 0}], "unpaired_electrons_tried_in_either_method": [0], "starts": {"HSE06": 2, "r²SCAN": 23}, "largest_force_ev_per_angstrom": 0.034, "relaxed_positions_of_atoms_that_moved_over_0.15_angstrom": {"O17": [5.51, 2.4, 5.75], "O21": [11.42, 8.15, 6.44], "O29": [8.75, 7.02, 6.35], "O34": [4.43, 5.24, 4.26], "O40": [5.02, 5.02, 7.96], "O41": [10.29, 2.66, 3.6], "O47": [8.87, 9.8, 6.29], "O51": [7.8, 4.18, 3.68], "Y70": [7.48, 2.59, 5.13], "Y75": [9.26, 5.34, 5.13], "Y81": [7.41, 4.73, 8.03], "Cu106": [6.19, 5.9, 5.89]}}]}